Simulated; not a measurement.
{"formula": "Ba8PtGa2", "space_group": "C2/m", "property": "orbital make-up of the electronic states", "method": {"name": "r²SCAN+rVV10, with Löwdin's projections of the states", "program": "our DFT code", "known_error": "In our tests on 61 crystals, our DFT code and VASP agreed within 0.05 eV on a centre and 1 point on a share nine times in ten, but another choice of orbitals often changes a share by 10 to 60% of itself, and typically moves a centre by 0.1 eV, or by 0.3 for an early metal's d and 0.7 for a metal's p."}, "notes": ["Our DFT code projects the states on free atoms' orbitals, made orthogonal by Löwdin's method, and our own script averages over energy, so counts and shares are approximate.", "A shell's centre is the mean energy of the middle 80% of its filled states, over all its element's atoms, and its marks are the means around their 10% and 90% points. Its count includes its share of the bonds, so a formally empty shell has one too.", "Energies are from the Fermi level, and states are counted down to −12 eV, or −17 for Ba 5p, Ga 4s and Ga 4p. A shell may have gaps between its marks, so its centre is a mean and needn't be a level. Weight in a distant band can pull a mark far out, and the centre too.", "Densities of states are of both spins, and are converged to about 5%, except beside narrow peaks and in dips. Those at the Fermi level are averaged over about 0.1 eV, so beside a steep edge they take in its tail.", "The rest of the states lies in shells that aren't named, such as most elements' outer s, or in no orbital, as between the atoms. Most metals' empty p shells aren't projected on, so their neighbours' counts and shares take in part of that weight.", "The empty d shell of Ba is projected on for the shares, and not for the counts.", "The d shell of Ba is wide enough to take in part of the neighbours' states, so its weight at the Fermi level can be too high.", "These states are calculated without spin–orbit coupling, which would split Ba 5p and Pt 5d.", "The remaining notes are on the crystal's structure and ground state.", "r²SCAN+rVV10 can give a metal moments that are too large, or that the real one lacks, and can choose the wrong order."], "caution": "The crystal's structure or ground state is in some doubt; see the notes after the results.", "values": {"filled_shells": {"Ba 5p": {"electrons_per_atom": 6.0, "centre_eV": -14.4, "lower_mark_eV": -14.7, "upper_mark_eV": -14.2}, "Pt 5d": {"electrons_per_atom": 9.5, "centre_eV": -3.27, "lower_mark_eV": -3.5, "upper_mark_eV": -3.1}, "Ga 4s": {"electrons_per_atom": 1.8, "centre_eV": -5.56, "lower_mark_eV": -5.9, "upper_mark_eV": -4.1}, "Ga 4p": {"electrons_per_atom": 3.2, "centre_eV": -0.88, "lower_mark_eV": -3.5, "upper_mark_eV": -0.3}}, "states_at_the_fermi_level_per_eV_per_atom": 0.63, "mean_states_per_eV_per_atom_in_ranges_from_the_fermi_level": {"−1.5 to 0 eV": 0.84, "−0.3 to 0 eV": 0.65, "0 to 0.3 eV": 0.91, "0 to 1.5 eV": 1.42}, "shares_at_the_fermi_level_percent": {"Ba 5d": 63, "Ga 4p": 19, "Ga 4s": 1, "the rest": 18}, "states_at_the_fermi_level_per_eV_per_atom_of_its_element": {"Ba 5d": 0.54, "Pt 5d": 0.03, "Ga 4s": 0.025, "Ga 4p": 0.65}}, "structure": {"cell": {"a": 25.894, "b": 4.523, "c": 9.093, "beta": 91.11}, "sites": [["Ba", "4i", 0.1173, 0, 0.5176], ["Ba", "4i", 0.12, 0, 0.9938], ["Ba", "4i", 0.2507, 0, 0.2592], ["Ba", "4i", 0.4874, 0, 0.7674], ["Pt", "2a", 0, 0, 0], ["Ga", "4i", 0.3472, 0, 0.7361]], "relaxed_in": "r²SCAN+rVV10", "starting_structure": "a calculated one from the Alexandria database"}, "ground_state": {"method": "r²SCAN+rVV10", "program": "our DFT code", "energy_above_hull_meV_per_atom": 42, "magnetic_order": "ferrimagnetic", "kind_of_order_is_decided_in_this_method": false}, "notes_on_the_results": {"notes": ["Within 1.5 eV of the Fermi level the density of states, per eV and atom and averaged over about 0.1 eV, is highest (1.87) at +1.00 eV. Within 1.5 eV of the Fermi level it is lowest (0.61) at −0.05 eV.", "The remaining notes are on the crystal's structure and ground state.", "The magnetic order is undecided, since a rougher run with opposed spins, which are slight within the atomic spheres, ended near or below parallel spins and wasn't followed up.", "In its magnetic order, a distortion shifts atoms by up to 0.02 Å, which is averaged out in the structure that is given."]}, "run_times": {"this_property": ["Our DFT code, r²SCAN+rVV10 single point with density of states, 2 runs (11 atoms, 256 k-points, 1,800-point k-mesh for the density of states, spin-polarised): 24 to 27 min each on 32 vCPUs (AMD EPYC).", "Of these, the runs added for the analysis of the shells (methods run: r²SCAN+rVV10) used 15 vCPU-hours.", "Of these, the runs added for the analysis of the Fermi level (methods run: r²SCAN+rVV10) used 13 vCPU-hours.", "A calculation may also rest on runs that weren't added for it."]}}